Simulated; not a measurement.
{"formula": "Ba2AlO3F", "space_group": "P4/nmm", "property": "effective masses", "method": {"name": "r²SCAN without spin–orbit coupling or phonons, as the bare bands' conductivity masses, averaged over each edge's carriers at 300 K", "program": "The DFT code and BoltzTraP2 26.3.1", "known_error": "In our tests against HSE06 with spin–orbit coupling, r²SCAN's mean masses were 8% off for the electrons of 12 semiconductors and 13% off for the holes of nine, which were mostly too light."}, "notes": ["A carrier's mass is the harmonic mean over directions.", "The distance to the next band is the least at one k-point, among the states within 0.1 eV of the edge.", "Values are capped at 50 mₑ. A heavier mass is only rough, and the interpolation's noise can make it far too light.", "The remaining notes are on the crystal's structure and ground state.", "The gap in r²SCAN is typically 20 to 30% too narrow, by our tests."], "structure": {"origin_choice": 2, "cell": {"a": 3.856, "c": 14.213}, "sites": [["Ba", "2c", 0.25, 0.25, 0.102], ["Ba", "2c", 0.25, 0.25, 0.3767], ["Al", "2c", 0.25, 0.25, 0.776], ["O", "2c", 0.25, 0.25, 0.9032], ["O", "4f", 0.75, 0.25, 0.248], ["F", "2c", 0.25, 0.25, 0.5742]], "relaxed_in": "r²SCAN", "starting_structure": "a calculated one from the Open Quantum Materials Database"}, "values": {"electron_mass_mₑ": 0.6, "electron_masses_by_direction_mₑ": {"in the ab plane": 0.48, "along c": 1.2}, "electron_density_of_states_mass_mₑ": 0.62, "effective_density_of_conduction_states_at_300_K_per_cm3": 1.2e+19, "conduction_bottom_at": "Γ", "distance_to_the_next_conduction_band_eV": 0.43, "hole_mass_mₑ": 1.5, "hole_masses_by_direction_mₑ": {"in the ab plane": 0.97, "along c": "over 50"}, "hole_density_of_states_mass_mₑ": 3.2, "effective_density_of_valence_states_at_300_K_per_cm3": 1.4e+20, "valence_top_at": "A", "distance_to_the_next_valence_band_eV": 0.0}, "ground_state": {"method": "r²SCAN", "program": "dft", "energy_above_hull_meV_per_atom": 88, "magnetic_order": "none"}, "notes_on_the_results": {"notes": ["Holes, whose edge lies at A: 0.97 mₑ in the ab plane and over 4600 along c, with a harmonic mean of 1.46. Their density-of-states mass, with all bands and valleys, is 3.18 mₑ. Two bands meet at the edge, to within 5 meV."]}, "run_times": {"this_property": ["r²SCAN single point with band energies, 2 runs (14 atoms, 50 k-points): 7 s (bands at 1 k-point) and 14 s (bands at 40 k-points) on 4 vCPUs (AMD EPYC).", "r²SCAN single point with band energies, 4 runs (14 atoms, 50 k-points): from 8 s (bands at 124 k-points) to 20 s (bands at 320 k-points) on 16 vCPUs (AMD EPYC), summing to 57 s.", "BoltzTraP2, band interpolation and Boltzmann transport (14 atoms, 3 bands, 236 irreducible k-points): 2 s on 4 vCPUs (AMD EPYC).", "Together these used 17 vCPU-minutes."]}}